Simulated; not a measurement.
{"material": "amorphous Zn₃₄Al₂₆Sn₂₃In₁₇ oxide", "family": "amorphous oxide semiconductors", "design": {"base": "Zn", "second": "Sn", "second_percent": 23, "third": "In", "third_percent": 17, "fourth": "Al", "fourth_percent": 26}, "nominal_atomic_percent": {"Al": 10.63, "In": 6.95, "O": 59.1, "Sn": 9.41, "Zn": 13.91}, "method": "One cell of this glass, which learned potentials quenched from the melt and DFT then relaxed. One cell's values scatter about the glass's. Springs kept the hot anions from pairing. So fast a quench leaves more disorder than a real glass has, and the composition may really crystallise or unmix. VASP then calculated the cells in r²SCAN+rVV10 at one k-point, without spin. A cell counts as relaxed if no force is over 0.15 eV/Å. A learned potential proposes how the ions follow a strain or a field, and directions in which it slides are pinned. That can leave one cell's modulus a fifth too high. The moduli are Voigt's averages, an upper bound. Neighbours are counted within 1.32 times the cation's usual distance to its three nearest anions, and their means are over the cations. The mean bond length averages each kind of bond's median. The formation energy is from the elements' crystals and molecules, whose runs had their own cutoff and k-meshes, with no correction. The electrons' responses are plain r²SCAN's. ε∞ is from our DFT code, by perturbation theory on a 3×3×3 mesh, with the cells as VASP had relaxed them. The ions' part of κ is VASP's, with Born charges from a finite field at one k-point. The spectrum is VASP's, of independent electrons on a 3×3×3 mesh, with the empty bands raised by HSE06's shift. Tauc's line is fitted where α is 30,000 to 200,000 per cm, and no gap is given where it ends well below the cells' lowest transitions. The index is at 633 nm, from our DFT code's ε∞, with that spectrum's dispersion.", "check_against_measurements": {"summary": "Against measurements on dense films and bulk glasses of oxides and oxynitrides, this method's mean error, and its root-mean-square error in a change, were: density 1% low and 5% (45 cases); Young's modulus 18% low and 21% (29 cases); index 1% high and 3% (34 cases); dielectric constant κ 3% low and 37% (76 cases); Tauc gap 13% low and 23% (31 cases, and 1 with no value). Over amorphous materials of all sorts, they were 1% high and 2% for 50 bond lengths, and 1% high and 13% for 53 coordination numbers. No formation energy or thermal conductivity was compared. Those cases had ε∞ from VASP's finite field at one k-point, so the index and κ with our DFT code's ε∞ haven't been compared with measurements.", "properties": {"density": {"bar": "met", "least_change_taken_as_resolved": "12%"}, "Young's modulus": {"bar": "missed, with an error in a change of 21% (23% among films), against a bar of 11% and 64% for predicting no change", "least_change_taken_as_resolved": "26%"}, "refractive index": {"bar": "missed, with an error in a change of 4.1% among films, against a bar of 3.5% and 19% for predicting no change", "least_change_taken_as_resolved": "7%"}, "dielectric constant κ": {"bar": "missed, with an error in a change of 37% (45% among films), against a bar of 15% and 90% for predicting no change", "least_change_taken_as_resolved": "57%"}, "mean bond length": {"bar": "missed, with an error in a change of 2.7% among films, against a bar of 2% and 22% for predicting no change", "least_change_taken_as_resolved": "4%"}, "mean coordination number": {"bar": "missed, with an error in a change of 13% (15% among films), against a bar of 10% and 69% for predicting no change", "least_change_taken_as_resolved": "17%"}}}, "atoms_in_the_cell": {"Al": 11, "In": 7, "O": 59, "Sn": 9, "Zn": 14}, "density_g_per_cm3": 5.621, "youngs_modulus_gpa": 122.835, "mean_coordination": 5.098, "mean_bond_length_angstrom": 2.004, "formation_energy_ev_per_atom": -2.114, "static_dielectric_constant": 14.514, "refractive_index": 2.001, "bulk_modulus_gpa": 127.686, "shear_modulus_gpa": 45.846, "electronic_dielectric_constant": 3.854, "hse06_gap_between_levels_at_gamma_ev": 2.855, "failures": [], "structure_from_the_learned_potential": {"cubic_cell_side_angstrom": 10.609, "positions_angstrom": {"Al": [[8.783, 9.191, 7.884], [2.625, 4.93, 2.152], [4.696, 5.43, 4.792], [4.326, 0.977, 9.616], [6.805, 6.731, 7.469], [1.662, 1.886, 0.959], [3.76, 7.538, 6.954], [0.921, 8.837, 8.072], [5.106, 7.043, 9.79], [1.181, 3.463, 6.73], [7.392, 0.792, 9.857]], "In": [[10.132, 7.093, 2.832], [4.918, 9.677, 4.28], [4.575, 2.507, 6.889], [0.307, 0.49, 5.503], [1.783, 9.908, 2.474], [9.834, 4.484, 8.482], [6.316, 3.903, 9.444]], "O": [[0.442, 8.544, 1.75], [9.074, 5.028, 10.291], [6.529, 6.005, 9.096], [3.419, 8.714, 3.068], [1.133, 5.072, 9.557], [6.499, 10.247, 5.481], [0.842, 8.225, 9.773], [10.394, 2.684, 7.547], [5.849, 10.593, 2.591], [1.43, 2.374, 5.375], [9.663, 5.096, 2.399], [1.362, 9.654, 4.514], [7.456, 0.014, 8.266], [8.607, 8.183, 9.433], [5.143, 7.713, 8.071], [7.873, 2.48, 9.829], [3.137, 0.768, 0.304], [1.4, 10.457, 7.352], [4.165, 3.798, 5.219], [1.356, 2.312, 9.845], [3.975, 1.083, 5.219], [2.259, 1.343, 2.653], [6.051, 5.896, 6.061], [6.157, 7.788, 0.523], [0.756, 6.705, 4.462], [9.169, 10.36, 6.311], [8.749, 7.351, 4.56], [6.089, 8.007, 3.261], [6.505, 4.654, 0.777], [0.089, 2.847, 1.588], [4.115, 5.606, 2.883], [8.503, 9.973, 3.132], [9.333, 4.467, 5.028], [10.105, 10.116, 8.915], [8.62, 7.739, 1.45], [6.408, 4.835, 3.946], [1.634, 6.092, 1.315], [3.833, 5.573, 9.56], [6.394, 3.417, 7.386], [4.816, 2.495, 2.841], [8.4, 5.58, 7.144], [8.294, 10.457, 0.555], [4.474, 0.53, 7.921], [7.503, 8.257, 6.978], [5.776, 0.571, 10.476], [3.73, 7.82, 0.121], [0.594, 5.122, 6.904], [10.019, 1.646, 3.932], [4.522, 2.759, 9.388], [2.718, 3.34, 7.57], [2.349, 7.699, 7.959], [7.931, 2.321, 2.235], [10.23, 8.054, 7.138], [3.541, 6.562, 5.507], [2.781, 3.569, 1.002], [7.249, 2.319, 5.202], [1.821, 4.09, 3.49], [4.016, 9.021, 6.053], [0.355, 0.355, 1.058]], "Sn": [[7.11, 9.106, 1.823], [2.763, 3.781, 9.548], [2.184, 6.815, 10.005], [10.023, 6.424, 5.941], [10.423, 3.598, 3.531], [9.901, 9.064, 0.121], [9.356, 0.955, 2.15], [7.383, 4.228, 5.751], [3.088, 2.498, 4.076]], "Zn": [[5.525, 4.191, 2.26], [3.087, 10.596, 6.582], [7.148, 6.58, 3.911], [4.475, 7.478, 1.943], [7.884, 6.664, 10.491], [7.651, 0.993, 6.5], [4.612, 1.04, 1.535], [6.582, 1.681, 3.53], [5.885, 9.593, 7.318], [2.308, 7.851, 4.58], [8.225, 3.678, 0.911], [0.158, 4.754, 0.737], [8.143, 9.228, 5.018], [0.381, 1.183, 8.668]]}}, "structure_relaxed_by_dft": {"cubic_cell_side_angstrom": 10.597, "positions_angstrom": {"Al": [[8.773, 9.185, 7.876], [2.616, 4.928, 2.157], [4.682, 5.419, 4.782], [4.326, 0.976, 9.596], [6.796, 6.721, 7.46], [1.659, 1.878, 0.948], [3.756, 7.517, 6.949], [0.92, 8.834, 8.067], [5.107, 7.034, 9.779], [1.186, 3.453, 6.716], [7.391, 0.805, 9.846]], "In": [[10.111, 7.076, 2.827], [4.921, 9.66, 4.276], [4.576, 2.499, 6.87], [0.299, 0.497, 5.513], [1.781, 9.89, 2.487], [9.798, 4.442, 8.468], [6.316, 3.903, 9.434]], "O": [[0.439, 8.535, 1.762], [9.069, 5.028, 10.271], [6.524, 6.0, 9.086], [3.411, 8.7, 3.08], [1.133, 5.071, 9.532], [6.501, 10.241, 5.47], [0.86, 8.244, 9.776], [10.376, 2.66, 7.516], [5.84, 10.579, 2.581], [1.446, 2.356, 5.373], [9.627, 5.08, 2.382], [1.338, 9.636, 4.52], [7.454, 0.017, 8.262], [8.617, 8.178, 9.431], [5.136, 7.7, 8.066], [7.879, 2.494, 9.821], [3.126, 0.77, 0.286], [1.405, 10.447, 7.348], [4.165, 3.782, 5.21], [1.345, 2.327, 9.825], [3.976, 1.061, 5.199], [2.257, 1.332, 2.638], [6.038, 5.899, 6.049], [6.154, 7.809, 0.498], [0.751, 6.68, 4.454], [9.159, 10.341, 6.309], [8.742, 7.345, 4.561], [6.076, 7.999, 3.249], [6.49, 4.663, 0.775], [0.086, 2.835, 1.582], [4.105, 5.596, 2.892], [8.491, 9.964, 3.12], [9.315, 4.467, 5.016], [10.1, 10.099, 8.896], [8.604, 7.732, 1.455], [6.396, 4.831, 3.942], [1.623, 6.087, 1.319], [3.835, 5.57, 9.537], [6.386, 3.418, 7.377], [4.804, 2.489, 2.835], [8.384, 5.572, 7.138], [8.285, 10.459, 0.551], [4.481, 0.533, 7.901], [7.495, 8.248, 6.984], [5.775, 0.581, 10.466], [3.726, 7.799, 0.131], [0.583, 5.103, 6.899], [10.013, 1.643, 3.93], [4.521, 2.759, 9.38], [2.72, 3.338, 7.559], [2.343, 7.691, 7.95], [7.914, 2.324, 2.239], [10.221, 8.044, 7.135], [3.525, 6.534, 5.511], [2.76, 3.57, 1.0], [7.249, 2.316, 5.197], [1.812, 4.08, 3.488], [4.022, 8.995, 6.042], [0.349, 0.355, 1.046]], "Sn": [[7.096, 9.102, 1.805], [2.765, 3.785, 9.534], [2.175, 6.809, 9.992], [10.012, 6.418, 5.943], [10.404, 3.595, 3.526], [9.902, 9.074, 0.131], [9.342, 0.962, 2.148], [7.37, 4.224, 5.737], [3.085, 2.483, 4.067]], "Zn": [[5.523, 4.181, 2.261], [3.087, 10.568, 6.571], [7.138, 6.58, 3.911], [4.466, 7.468, 1.948], [7.884, 6.658, 10.48], [7.647, 0.998, 6.501], [4.6, 1.038, 1.529], [6.569, 1.667, 3.534], [5.878, 9.579, 7.312], [2.297, 7.837, 4.59], [8.221, 3.714, 0.948], [0.166, 4.738, 0.721], [8.145, 9.222, 5.002], [0.395, 1.173, 8.659]]}}, "run_times": ["r²SCAN response to a field in our DFT code, 4 runs (100 to 103 atoms): 25 to 42 s each on one H100."]}